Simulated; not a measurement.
{"formula": "Sc2Ni", "space_group": "Pnma", "property": "plasma frequency and Fermi velocity", "method": {"name": "r²SCAN", "program": "The DFT code and BoltzTraP2 26.3.1", "known_error": "In our tests on 28 metals, its plasma frequencies missed the measured ones by 13% in the median and were mostly too high, most of all in the magnets Fe and FeSn, at 1.7 and 2.6 times the measured."}, "notes": ["BoltzTraP2 interpolated the bands from 1078 irreducible k-points. The sums over the Fermi surface are at 300 K, without spin–orbit coupling. The plasma frequency is Drude's, unscreened. All electrons are taken to have one mean free path λ, which isn't calculated. Correlations that make electrons heavier are left out."], "structure": {"cell": {"a": 6.338, "b": 4.471, "c": 7.901}, "sites": [["Sc", "4c", 0.0168, 0.25, 0.1712], ["Sc", "4c", 0.1445, 0.25, 0.5825], ["Ni", "4c", 0.2383, 0.25, 0.9072]], "relaxed_in": "r²SCAN", "starting_structure": "a calculated one from the Open Quantum Materials Database"}, "values": {"plasma_frequency_eV": 2.39, "rms_fermi_velocity_1e5_m_per_s": 1.98, "resistivity_times_mean_free_path_1e-16_ohm_m2": 18.2, "lowest_plasma_frequency_eV": 1.74, "highest_plasma_frequency_eV": 3.03, "resistivity_times_mean_free_path_along_best_axis_1e-16_ohm_m2": 12.0, "resistivity_times_mean_free_path_along_worst_axis_1e-16_ohm_m2": 30.7}, "ground_state": {"method": "r²SCAN", "program": "dft", "energy_above_hull_meV_per_atom": 0, "magnetic_order": "none"}, "notes_on_the_results": {"notes": ["The plasma frequency is 3.03 eV along b, 2.22 along c and 1.74 along a, with a root mean square of 2.39. On their own k-mesh, these sums have 1.04 states per eV and atom at the Fermi level.", "The resistivity times λ is 12.0 × 10⁻¹⁶ Ω m² along b, 20.3 along c and 30.7 along a, with a harmonic mean of 18.2."]}, "run_times": {"this_property": ["r²SCAN single point with band energies, 7 runs (12 atoms, 200 k-points): from 7 s (bands at 75 k-points) to 28 s (bands at 1,078 k-points) on 16 vCPUs, summing to 2.4 min.", "BoltzTraP2, band interpolation and Boltzmann transport, 4 runs (12 atoms): from 3 s (9 bands, 75 irreducible k-points) to 8 s (10 bands, 1,078 irreducible k-points) on 4 vCPUs (AMD EPYC), summing to 19 s.", "Together these used 40 vCPU-minutes."]}}